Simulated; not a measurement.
{"formula": "BaP2O6", "space_group": "P2_12_12_1", "property": "Pockels effect", "method": {"name": "r²SCAN perturbation theory for χ⁽²⁾, the Raman tensors, the Born charges and the vibrations at Γ, in a clamped cell at 0 K and at low optical frequency", "program": "The DFT code, with our own scripts for combining those by Veithen, Gonze and Ghosez's formula", "known_error": "In our tests on ten bulk crystals with gaps over 1.5 eV in r²SCAN, a main entry was typically 16% from the measured one and 0.6 to 1.3 times it, but three or four times off against films of AlN and GaN, and other entries were rougher."}, "notes": ["r is in Voigt's notation, with x, y and z along a, b and c. Symmetry gives the entries that aren't listed, and all change sign in the inverted crystal.", "Each largest value is over all polarisations of the light and directions of the field. The field's sense, which isn't given, is the one that makes r positive, and its parts' signs follow that.", "A field E changes the refractive index n by −n³rE/2.", "The remaining notes are on the crystal's structure and ground state.", "The gap in r²SCAN is typically 20 to 30% too narrow, by our tests."], "values": {"largest_r_pm_per_V": 0.13, "largest_n3r_pm_per_V": 0.57, "largest_n3r_over_the_permittivity_along_the_field_pm_per_V": 0.09, "of_the_largest_r": {"light_polarised": "at θ = 90° from z and φ = 45° from x", "field": "along c", "electrons_part_pm_per_V": 0.04, "ions_part_pm_per_V": 0.1, "clamped_permittivity_along_the_field": 6.64, "vibrations_that_give_most": [{"frequency_cm-1": 87, "part_pm_per_V": 0.34, "kinetic_energy": "42% on Ba, 36% on O and 22% on P"}, {"frequency_cm-1": 162, "part_pm_per_V": -0.13, "kinetic_energy": "81% on O and 14% on P"}, {"frequency_cm-1": 125, "part_pm_per_V": 0.1, "kinetic_energy": "45% on O, 40% on Ba and 15% on P"}]}, "r_pm_per_V": {"r63": -0.13, "r52": 0.09, "r41": 0.03}, "electrons_parts_pm_per_V": {"r63": -0.04, "r52": -0.04, "r41": -0.04}, "ions_parts_pm_per_V": {"r63": -0.1, "r52": 0.12, "r41": 0.07}, "refractive_indices_for_light_polarised": {"along a": 1.633, "along b": 1.627, "along c": 1.632}}, "measured": ["Measured on Ba(PO3)2 (amorphous): refractive index 1.585 (at 589.3 nm, melt-quenched glass, nominal batch composition).", "Measured on Ba(PO3)2 (amorphous): refractive index 1.5899 (at 546.06 nm, melt-quenched glass).", "Measured on Ba(PO3)2 (amorphous): refractive index 1.5899 (at 546.1 nm)."], "structure": {"cell": {"a": 4.511, "b": 8.35, "c": 13.434}, "sites": [["Ba", "4a", 0.0107, 0.0554, 0.124], ["P", "4a", 0.0368, 0.3234, 0.6536], ["P", "4a", 0.0412, 0.9711, 0.3952], ["O", "4a", -0.0003, 0.868, 0.7402], ["O", "4a", 0.0249, 0.882, 0.2994], ["O", "4a", 0.0309, 0.66, 0.8829], ["O", "4a", 0.0384, 0.3814, 0.0127], ["O", "4a", 0.1319, 0.6391, 0.1155], ["O", "4a", 0.1342, 0.9558, 0.9154]], "relaxed_in": "r²SCAN", "starting_structure": "a measured one from the Crystallography Open Database"}, "ground_state": {"method": "r²SCAN", "program": "dft", "energy_above_hull_meV_per_atom": 0, "magnetic_order": "none"}, "notes_on_the_results": {"notes": ["The electrons' response keeps r²SCAN's own gap, which is about 6.2 eV on its k-mesh, though a mesh can miss the band edges. The cell is clamped, as above its acoustic resonances, so the part that a piezoelectric strain adds is left out.", "An assumed error of 0.06 eV/Å² in the force constants could change the largest r by about 0.04 pm/V.", "The product n³r is largest for about the same light and field as r.", "The ratio of n³r to the clamped permittivity along the field is largest for about the same light and field as r."]}, "run_times": {"this_property": ["r²SCAN DFPT Raman tensors and χ⁽²⁾ with their ground state (36 atoms, 6 k-points, 48-point k-mesh for the density and further k-points of its own for the field's response): 87 s on 16 vCPUs (AMD EPYC).", "r²SCAN DFPT Γ-point phonons, permittivity and Born charges with their ground state (36 atoms, 24 k-points, further k-points of its own for the field's response): 4.1 min on 16 vCPUs (AMD EPYC).", "Together these used 89 vCPU-minutes."]}}